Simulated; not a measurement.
{"material": "Ni(111) on SrO(001) (rock salt structure)", "family": "metal films on oxides and halides", "design": {"metal": "Ni(111)", "substrate": "SrO(001)"}, "interface": "Ni(111) on SrO(001) (rock salt structure)", "metal_structure": "fcc", "model": "A clean film on a clean face, at 0 K. It is strained to a common cell with at least six of its atoms to a layer, and never to a smaller one or a multiple of that, even where the two lattices match, so it usually meets the face at many different sites. The work of adhesion is the work to part them, or twice the metal's surface energy if that is less. The contact angle follows from it by the Young–Dupré equation.", "method": "r²SCAN+rVV10 with PAW at 450 eV, in the DFT code. The learned potential PET-MAD searched for the face's reconstruction and the film's placing, and DFT relaxed the lowest that it found, with the ceramic's lower half held and the film's outer layers rigid. There is no dipole correction. Each material's crystal and surface energy, and an insulator's band edges, were calculated once beforehand, and aren't among this design's timed runs.", "check_against_measurements": {"summary": "The work of adhesion was compared with published wetting, mostly read at second hand (Harding 1970, Ogino 1973, Li 1992, Gladkikh 2015, and others). Nearly all is of liquid drops, whose works were divided by 0.78, the median ratio of the liquids' measured tensions to the calculated surface energies. On 46 pairs, changes were 0.73 J/m² off, against 0.84 for predicting none, but changes of substrate alone were no better than predicting none, and Fe, Co and Ni on silica came out about 1 J/m² too low. So the least change is supported only for a change of metal. A single contact angle, fitted to all pairs, does better, at 0.60. Pairs that reacted in the laboratory were left out, though some are allowed here, such as Ti on MgO. The angle was not scored, and the height and the barrier are unchecked. Three pairs that were found later, on Y₂O₃ and BaTiO₃, were missed by 0.4 to 0.6 J/m², and leave those figures nearly as they are. Only 16 of the listed crystals were compared, so the rest are unchecked, as are films of Sb, Bi and compounds.", "properties": {"work of adhesion": {"bar": "missed, with an error in a change of 0.73 J/m² where at most 0.45 was allowed, and 73% of signs right where 80% were needed", "least_change_taken_as_resolved": "0.8 J/m²"}}, "failed": {"a work of adhesion's change between two substrates": "an error in a change of 0.68 J/m², against a bar of 0.45 and 0.60 for predicting no change"}}, "warnings": ["The pair was screened for reactions by a potential with no spin, which can miss this metal's."], "caution": "Some of these results are doubtful; see the notes after them.", "work_of_adhesion_J_per_m2": 0.97, "work_to_part_J_per_m2": 0.97, "work_to_part_before_sides_relax_J_per_m2": 1.46, "work_to_part_by_PET_MAD_J_per_m2": 0.74, "given_back_as_sides_relax_J_per_m2": {"film": 0.34, "ceramic": 0.16}, "contact_angle_degrees": 128, "metal_surface_energy_J_per_m2": 2.47, "ceramic_surface_energy_mean_of_both_faces_J_per_m2": 0.76, "first_layer_above_highest_ceramic_atom_angstrom": 2.49, "first_layer_to_nearest_ceramic_atom": {"Ni–O": {"least_angstrom": 1.96, "mean_angstrom": 3.19, "film_atoms": 15, "film_atoms_near_the_least": 2, "near_means_within_angstrom": 0.35}, "Ni–Sr": {"least_angstrom": 2.96, "mean_angstrom": 3.22, "film_atoms": 15, "film_atoms_near_the_least": 8, "near_means_within_angstrom": 0.35}}, "in_the_top_angstrom_of_a_cell_of_the_bare_face": "1 Sr and 1 O", "area_angstrom2": 79.3, "film_principal_strains": [0.0274, -0.0114], "angle_as_laid_between_film_shortest_in_plane_bond_and_face_shortest_repeat_degrees": 0.0, "k_mesh": [4, 3, 1], "electron_barrier_with_HSE06_edges_eV": 2.67, "ceramic_HSE06_gap_on_its_mesh_eV": 4.79, "barrier_range_over_the_middle_atoms_eV": 0.5, "barrier_definition": "The bulk's HSE06 conduction edge, lined up on the electrostatic potential at the slab's middle atoms, less the slab's r²SCAN+rVV10 Fermi level. The range is the span of those atoms' line-ups. That span is between single sites of a thin, relaxed slab, and isn't the mean's error. In 173 test designs the innermost atoms alone moved the mean by at most about 0.25 eV.", "bulk_HSE06_and_r2SCAN_edges_seconds_on_16_CPUs": 6, "structure_relaxed_by_PET_MAD": {"cell_angstrom": [[-7.269, 0.0, 0.0], [-3.635, -10.904, 0.0], [0.0, 0.0, 27.517]], "elements": ["O", "O", "O", "O", "O", "O", "Sr", "Sr", "Sr", "Sr", "Sr", "Sr", "O", "O", "O", "O", "O", "O", "Sr", "Sr", "Sr", "Sr", "Sr", "Sr", "O", "O", "O", "O", "O", "O", "Sr", "Sr", "Sr", "Sr", "Sr", "Sr", "O", "O", "O", "O", "O", "O", "Sr", "Sr", "Sr", "Sr", "Sr", "Sr", "Ni", "Ni", "Ni", "Ni", "Ni", "Ni", "Ni", "Ni", "Ni", "Ni", "Ni", "Ni", "Ni", "Ni", "Ni", "Ni", "Ni", "Ni", "Ni", "Ni", "Ni", "Ni", "Ni", "Ni", "Ni", "Ni", "Ni", "Ni", "Ni", "Ni", "Ni", "Ni", "Ni", "Ni", "Ni", "Ni", "Ni", "Ni", "Ni", "Ni", "Ni", "Ni", "Ni", "Ni", "Ni", "Ni", "Ni", "Ni", "Ni", "Ni", "Ni", "Ni", "Ni", "Ni", "Ni", "Ni", "Ni", "Ni", "Ni", "Ni"], "positions_angstrom": [[-5.452, -5.453, 5.555], [-5.452, -1.818, 5.555], [-9.087, -5.453, 5.555], [-1.817, -1.818, 5.555], [-5.452, -9.088, 5.555], [-9.087, -9.088, 5.555], [-7.27, -7.27, 5.5], [-7.27, -3.635, 5.5], [-3.635, -7.27, 5.5], [-3.635, -3.635, 5.5], [-3.635, -0.001, 5.5], [-7.27, -0.001, 5.5], [-7.27, -7.269, 8.036], [-7.27, -3.635, 8.036], [-3.635, -7.269, 8.036], [-3.635, -3.635, 8.036], [-3.635, 0.0, 8.036], [-0.0, 0.0, 8.036], [-5.452, -5.452, 8.036], [-5.452, -1.817, 8.036], [-1.817, -5.452, 8.036], [-1.817, -1.817, 8.036], [-5.452, -9.087, 8.036], [-9.087, -9.087, 8.036], [-5.39, -5.444, 10.695], [-5.429, -1.842, 10.625], [-1.877, -5.444, 10.697], [-1.839, -1.841, 10.626], [-5.43, -9.045, 10.629], [-9.108, -9.044, 10.629], [-7.27, -7.262, 10.643], [-7.27, -3.626, 10.638], [-3.634, -7.27, 10.638], [-3.635, -3.62, 10.635], [-3.637, 0.004, 10.609], [-0.001, 0.013, 10.61], [-7.264, -7.246, 13.066], [-7.265, -3.626, 13.054], [-3.633, -7.306, 13.586], [-3.633, -3.553, 13.59], [-3.632, 0.003, 13.02], [-7.266, 0.025, 13.021], [-5.534, -5.435, 13.316], [-5.501, -1.743, 13.246], [-9.002, -5.435, 13.318], [-1.769, -1.742, 13.247], [-5.501, -9.136, 13.251], [-9.041, -9.138, 13.253], [-10.915, -7.495, 15.473], [-6.072, -7.556, 16.077], [-12.115, -9.749, 16.135], [-8.497, -7.558, 16.081], [-7.283, -9.745, 16.093], [-6.086, -11.924, 16.128], [-9.721, -9.747, 16.135], [-8.479, -11.927, 16.129], [-7.28, -14.229, 15.474], [-10.917, -11.909, 16.081], [-9.702, -14.112, 16.087], [-4.853, -5.4, 16.166], [-12.133, -14.112, 16.09], [-7.283, -5.374, 16.142], [-9.714, -5.397, 16.165], [-10.918, -6.184, 18.047], [-6.072, -6.148, 18.075], [-4.841, -8.3, 17.998], [-8.495, -6.148, 18.074], [-7.283, -8.334, 18.044], [-6.074, -10.505, 18.067], [-9.724, -8.303, 18.003], [-8.493, -10.506, 18.066], [-7.282, -12.735, 18.02], [-10.919, -10.508, 18.078], [-9.707, -12.688, 18.048], [-8.474, -14.851, 18.017], [-12.128, -12.687, 18.048], [-10.917, -14.864, 18.062], [-13.36, -14.852, 18.019], [-3.647, -4.73, 20.016], [-6.07, -4.73, 20.016], [-4.859, -6.911, 20.016], [-8.493, -4.73, 20.016], [-7.282, -6.911, 20.016], [-6.07, -9.092, 20.016], [-9.705, -6.911, 20.016], [-8.493, -9.092, 20.016], [-7.282, -11.273, 20.016], [-10.917, -9.092, 20.016], [-9.705, -11.273, 20.016], [-8.493, -13.454, 20.016], [-12.128, -11.273, 20.016], [-10.917, -13.454, 20.016], [-13.34, -13.454, 20.016], [-10.917, -7.638, 22.017], [-6.07, -7.638, 22.017], [-12.128, -9.819, 22.017], [-8.494, -7.638, 22.017], [-7.282, -9.819, 22.017], [-6.07, -12.0, 22.017], [-9.705, -9.819, 22.017], [-8.494, -12.0, 22.017], [-7.282, -14.181, 22.017], [-10.917, -12.0, 22.017], [-9.705, -14.181, 22.017], [-4.859, -5.457, 22.017], [-12.128, -14.181, 22.017], [-7.282, -5.457, 22.017], [-9.705, -5.457, 22.017]]}, "structure_relaxed_by_DFT": {"cell_angstrom": [[-7.269, 0.0, 0.0], [-3.635, -10.904, 0.0], [0.0, 0.0, 27.517]], "elements": ["O", "O", "O", "O", "O", "O", "Sr", "Sr", "Sr", "Sr", "Sr", "Sr", "O", "O", "O", "O", "O", "O", "Sr", "Sr", "Sr", "Sr", "Sr", "Sr", "O", "O", "O", "O", "O", "O", "Sr", "Sr", "Sr", "Sr", "Sr", "Sr", "O", "O", "O", "O", "O", "O", "Sr", "Sr", "Sr", "Sr", "Sr", "Sr", "Ni", "Ni", "Ni", "Ni", "Ni", "Ni", "Ni", "Ni", "Ni", "Ni", "Ni", "Ni", "Ni", "Ni", "Ni", "Ni", "Ni", "Ni", "Ni", "Ni", "Ni", "Ni", "Ni", "Ni", "Ni", "Ni", "Ni", "Ni", "Ni", "Ni", "Ni", "Ni", "Ni", "Ni", "Ni", "Ni", "Ni", "Ni", "Ni", "Ni", "Ni", "Ni", "Ni", "Ni", "Ni", "Ni", "Ni", "Ni", "Ni", "Ni", "Ni", "Ni", "Ni", "Ni", "Ni", "Ni", "Ni", "Ni", "Ni", "Ni"], "positions_angstrom": [[-5.452, -5.453, 5.555], [-5.452, -1.818, 5.555], [-9.087, -5.453, 5.555], [-1.817, -1.818, 5.555], [-5.452, -9.088, 5.555], [-9.087, -9.088, 5.555], [-7.27, -7.27, 5.5], [-7.27, -3.635, 5.5], [-3.635, -7.27, 5.5], [-3.635, -3.635, 5.5], [-3.635, -0.001, 5.5], [-7.27, -0.001, 5.5], [-7.27, -7.269, 8.036], [-7.27, -3.635, 8.036], [-3.635, -7.269, 8.036], [-3.635, -3.635, 8.036], [-3.635, 0.0, 8.036], [0.0, 0.0, 8.036], [-5.452, -5.452, 8.036], [-5.452, -1.817, 8.036], [-1.817, -5.452, 8.036], [-1.817, -1.817, 8.036], [-5.452, -9.087, 8.036], [-9.087, -9.087, 8.036], [-5.404, -5.447, 10.694], [-5.435, -1.838, 10.627], [-1.868, -5.447, 10.695], [-1.838, -1.839, 10.628], [-5.435, -9.053, 10.632], [-9.107, -9.053, 10.633], [-7.271, -7.263, 10.618], [-7.271, -3.631, 10.611], [-3.636, -7.271, 10.629], [-3.636, -3.622, 10.627], [-3.636, 0.006, 10.581], [-0.001, 0.007, 10.582], [-7.272, -7.255, 13.061], [-7.272, -3.628, 13.042], [-3.639, -7.313, 13.516], [-3.639, -3.557, 13.506], [-3.637, 0.012, 12.996], [-7.272, 0.004, 13.001], [-5.518, -5.437, 13.262], [-5.492, -1.751, 13.185], [-9.026, -5.437, 13.263], [-1.782, -1.752, 13.185], [-5.491, -9.137, 13.194], [-9.052, -9.136, 13.195], [-10.914, -7.52, 15.465], [-6.073, -7.56, 16.046], [-12.117, -9.76, 16.11], [-8.49, -7.56, 16.05], [-7.281, -9.773, 16.075], [-6.082, -11.942, 16.1], [-9.716, -9.76, 16.109], [-8.481, -11.942, 16.102], [-7.279, -14.227, 15.454], [-10.916, -11.924, 16.052], [-9.706, -14.131, 16.058], [-4.848, -5.404, 16.141], [-12.126, -14.13, 16.061], [-7.281, -5.392, 16.13], [-9.714, -5.404, 16.141], [-10.916, -6.185, 18.035], [-6.066, -6.158, 18.064], [-4.844, -8.312, 17.984], [-8.496, -6.157, 18.064], [-7.281, -8.351, 18.032], [-6.068, -10.516, 18.06], [-9.719, -8.312, 17.985], [-8.495, -10.516, 18.06], [-7.281, -12.74, 18.014], [-10.916, -10.509, 18.07], [-9.702, -12.697, 18.029], [-8.477, -14.862, 18.01], [-12.13, -12.696, 18.029], [-10.916, -14.873, 18.064], [-13.354, -14.862, 18.011], [-3.644, -4.732, 20.022], [-6.067, -4.732, 20.022], [-4.856, -6.912, 20.022], [-8.49, -4.732, 20.022], [-7.279, -6.912, 20.022], [-6.067, -9.093, 20.022], [-9.702, -6.912, 20.022], [-8.49, -9.093, 20.022], [-7.279, -11.274, 20.022], [-10.914, -9.093, 20.022], [-9.702, -11.274, 20.022], [-8.49, -13.455, 20.022], [-12.125, -11.274, 20.022], [-10.914, -13.455, 20.022], [-13.337, -13.455, 20.022], [-10.914, -7.639, 22.024], [-6.067, -7.639, 22.024], [-12.125, -9.82, 22.024], [-8.491, -7.639, 22.024], [-7.279, -9.82, 22.024], [-6.067, -12.001, 22.024], [-9.702, -9.82, 22.024], [-8.491, -12.001, 22.024], [-7.279, -14.182, 22.024], [-10.914, -12.001, 22.024], [-9.702, -14.182, 22.024], [-4.856, -5.458, 22.024], [-12.125, -14.182, 22.024], [-7.279, -5.458, 22.024], [-9.702, -5.458, 22.024]]}, "notes_on_the_results": {"warnings": ["The ceramic's top, from which the height is taken, is at its highest O, and 0.36 Å above the bare face's. Of the atoms in its outer 1 Å, 2 of 6 O have risen by 0.41 to 0.42 Å, 2 of 6 Sr have risen by 0.10 Å and 1 of 6 O has sunk by 0.10 Å. The rest have kept their heights within 0.1 Å."]}, "run_times": ["search of a film's placings with PET-MAD (108 atoms): 73 s on 16 vCPUs (AMD EPYC).", "r²SCAN+rVV10 relaxation of a slab (108 atoms): 688 s on 60 vCPUs (AMD EPYC).", "r²SCAN+rVV10 relaxation of a slab, 4 runs (48 to 60 atoms): 66 to 2,635 s each on 16 vCPUs (AMD EPYC, Intel Xeon).", "r²SCAN+rVV10 levels of a slab (108 atoms): 219 s on 60 vCPUs (Intel Xeon)."]}